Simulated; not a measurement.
{"subject": "A step of wet etching: the Zr–O bond of ZrF₃–OSi(OH)₃, attacked in water by HF, with 3 further water molecules", "context": "The cluster is a free molecule that stands for one site of a silicate of Zr, with no lattice to hold it. A metal starts with at most four neighbours here, fewer than it has in many solids, and so may react far more easily than its film. Its levels include its uptake of water, which is taken to be fast, so they aren't like for like with a nonmetal's. It can take up only the case's own few waters, which it shares with any second metal, so it may still have too few. The etchant is met in dilute HF. Clusters and etchants are crossed systematically, so this needn't be a workable etch, and one step's rate isn't a film's etch rate.", "cluster_smiles": "O[Si](O)(O)[O:2][Zr:1]([F])([F])[F]", "etchant_smiles": "[FH:3]", "numbered_atoms": "1 is the centre, 2 leaves it, and 3 or an atom like it attacks. Protons on N, O, S and halogens are free to move, so the names are of the starting forms.", "total_charge": 0, "method": {"search": "A learned potential (OrbMol-v2), with a correction for the solvent that we fitted to DFT, searched at random for the complexes, intermediates and saddles, with protons passing directly or by way of the other molecules. It kept only paths on which the named etchant breaks the named bond, though a water may bind the centre too, and which leave the cluster's other bonds whole. So an attack by another of the molecules, on another bond or on a capping group may be faster. It also left out structures with a further bridge to a metal, which can be much lower. Most of that search ran on a quicker network that we taught to copy the potential, which then refined the lowest. A second search tried more of the waters on each metal, and other ways of sharing them and their protons, at the minima and saddles of the likelier paths, and a third did so again at those that then seemed to decide the barrier. DFT converged those that seemed clearly lower, and ωB97M-V chose among them. B3LYP-D4 binds each of a metal's ligands about 10 kJ/mol more weakly than ωB97M-V. That, and its liking for H₃O⁺, were then allowed for in choosing those forms, the paths and the side wells. All structures are closed shells, so no path by way of radicals, or of the solid's own electrons and holes, was searched.", "structures_and_vibrations": "B3LYP-D4 in PySCF, in a C-PCM continuum of water with SMD's radii (but at least 2 Å for metals), then converged the lowest candidates, followed each saddle downhill to both its ends by relaxations in short steps, and gave the vibrations, by differences of its forces. Its basis is def2-SVP on H to F, and def2-TZVP on heavier atoms without the main groups' f functions, with diffuse functions on N, chalcogens and halogens. Every structure, vibration and energy here is from DFT or beyond. ", "energies": "Final energies are single points by PySCF, in the def2-TZVPD basis with density fitting, in SMD's continuum of water at 25 °C, with SMD18's radii for Br and I and at least 2 Å for each metal. Elements past Kr have def2's scalar-relativistic core potentials, and there is no other relativity, no spin–orbit coupling and no counterpoise correction. The second continuum is C-PCM, with 1.2 times the van der Waals radii (1.32 Å for H, and at least 2.4 Å for metals) and no surface tensions. The values in a vacuum are on the same structures. There most ions with two or more negative charges don't bind their last electrons, which only the basis holds in. CCSD(T) is a composite estimate of its basis limit in a vacuum, with ωB97M-V's solvation energy added: Hartree–Fock in quadruple zeta, MP2's correlation extrapolated from triple and quadruple zeta (both by PySCF), and Psi4's DLPNO-CCSD(T) less its local MP2 in triple zeta, with its normal cut-offs, but for a tight one on pairs and looser ones on triples. The bases are jun-cc-pV(n+d)Z for H, B to F and Al to Cl, cc-pwCVnZ for the d block, and aug-cc-pwCVnZ less its highest diffuse shell for the heavier p block, with core potentials from Cu on. The d block's outer cores and the heavier p block's d shells are correlated, and other cores are frozen. On 14 small reactions of ours, the local approximation was 0.014 eV (0.6% of their mean size) from canonical CCSD(T) on average, and at most 0.04 eV (3%), and bound every complex a little too weakly.", "charges_and_bond_orders": "Charges, Wiberg's bond orders (both in intrinsic atomic orbitals) and frontier levels are ωB97M-V's in SMD. Atoms are numbered by their lines in that point's own structure, and angles are in degrees.", "free_energies": "A free energy adds to each method's energy the zero-point and thermal terms of a rigid rotor and harmonic oscillator, with Grimme's free-rotor entropy for soft modes, at 1 mol/L. Each state is the lowest arrangement that was found for it, with no symmetry number or entropy of conformers, so values are for one bond. Changes of conformer and of hydrogen bonds, the moves of protons away from an intermediate's centre or within the reactants' and products' complexes, and a metal's uptake of water are all taken to be fast.", "barriers_and_rates": "The barrier is the largest rise in free energy along the path, from the separate reactants, their complex, or any intermediate that is reached before that rise's top. B3LYP-D4, with estimated thermal terms, judges which minima off the path are so reached. But where such a minimum seemed deep enough to raise the barrier, and its way in lay within about 30 kJ/mol of that top, ωB97M-V at 25 °C settles it for all methods. Every method's barrier is along the path that is lowest by ωB97M-V, which needn't be its own lowest. Rates are Eyring's, with no tunnelling or recrossing. The continuum is that of pure water at 25 °C at every temperature, which is a rough stand-in for a hot or concentrated bath, and its own entropy is counted in the energy. Bringing molecules together costs a gas's entropy here, so a barrier from the separate reactants probably grows too fast with temperature, by roughly 15 kJ/mol in 100 K, and these rates give no reliable activation energy."}, "known_errors": "These calculations missed their check against measurements, in every method. On 31 measured rates of molecules in water, ωB97M-V's barriers are 13 kJ/mol (17%) off on average, which is over a hundredfold in rate. It orders 49 of 53 clearly different pairs of molecules' rates rightly, but its differences are about as far off as the measured ones are large. Against 19 etch rates of Si, Ge and their compounds, each taken as one site's barrier, it's 27 kJ/mol (30%) off, and orders only 16 of 21 clear pairs rightly, so it doesn't predict selectivities. Its 22 activation energies are 30 kJ/mol (51%) too low on average. No molecule tested an oxidation, fluoride's attack on Si, or any bond of Si or Ge but Si–O, and nothing tested HfO₂, ZrO₂, a low-k film or any III–V compound but AlN. For metals, ωB97M-V's barriers are 15 kJ/mol (29%) too low on average for eight exchanges on dissolved Al and Ga. Against nine etch rates of metals' oxides they are 44 (54%) too low, and order only 8 of 14 clear pairs rightly. In our own tests, three new searches in place of the one, with an earlier and less thorough way of following them up, moved 102 barriers by 4 kJ/mol (6%) on average, 13 of them by over 10, and by at most 26. Converging and vibrating the structures again in a triple-zeta basis on every atom moved 21 smaller cases' barriers by 1.2 kJ/mol (1.4%) on average, and by at most 4. The forces leave out the grid's response. Adding it, on a finer grid, moved 34 structures' free energies by 0.3 kJ/mol on average (0.4% of a typical barrier), and by at most 3.", "separate_reactants": {"about": "The zero of every level is the cluster alone at 1 mol/L, and the etchant together with its waters at 1 mol/L, each in the continuum. Its metal has taken up no more water there, so the other levels include any that it then binds.", "cluster": {"centre": "Zr6", "centre's_charge": 2.07, "centre's_neighbours": [{"atoms": "Zr6–O5", "group": "O(Si), which leaves", "length_ang": 1.943, "bond_order": 0.9, "charge": -0.92, "hydrogen_bonds_accepted": 0}, {"atoms": "Zr6–F7", "group": "F", "length_ang": 1.943, "bond_order": 0.76, "charge": -0.54, "hydrogen_bonds_accepted": 0, "angle_from_the_leaving_atom": 109}, {"atoms": "Zr6–F8", "group": "F", "length_ang": 1.942, "bond_order": 0.76, "charge": -0.54, "hydrogen_bonds_accepted": 0, "angle_from_the_leaving_atom": 109}, {"atoms": "Zr6–F9", "group": "F", "length_ang": 1.942, "bond_order": 0.76, "charge": -0.54, "hydrogen_bonds_accepted": 0, "angle_from_the_leaving_atom": 109}], "highest_filled_eV": -11.41, "lowest_empty_eV": 0.428}, "etchant_with_its_waters": {"molecules": "HF + 3 H₂O", "highest_filled_eV": -11.694}}, "mechanism": "binding first: the metal takes a new group, beside its waters or in place of one, and the bond breaks afterwards", "lowest_path_found": [{"point": "the reactants' complex", "molecules": "SiZrH₇O₆F₃ + HF + H₂O", "free_energy_at_25_C_kJ_per_mol": {"ωB97M-V": -67.0, "PBE0-D3(BJ)": -53.5, "r²SCAN-D4": -68.8, "LC-ωPBE-D3(BJ)": -60.0, "ωB97M-V in C-PCM": -96.1}, "energy_without_thermal_terms_by_ωB97M-V_kJ_per_mol": -128.6, "centre": "Zr6", "centre's_charge": 1.88, "centre's_neighbours": [{"atoms": "Zr6–O5", "group": "O(Si), which leaves", "length_ang": 2.016, "bond_order": 0.74, "charge": -0.97, "hydrogen_bonds_accepted": 0}, {"atoms": "Zr6–F7", "group": "F", "length_ang": 1.993, "bond_order": 0.66, "charge": -0.59, "hydrogen_bonds_accepted": 0, "angle_from_the_leaving_atom": 156}, {"atoms": "Zr6–F8", "group": "F", "length_ang": 2.007, "bond_order": 0.63, "charge": -0.55, "hydrogen_bonds_accepted": 1, "angle_from_the_leaving_atom": 97}, {"atoms": "Zr6–F9", "group": "F", "length_ang": 1.969, "bond_order": 0.72, "charge": -0.56, "hydrogen_bonds_accepted": 0, "angle_from_the_leaving_atom": 99}, {"atoms": "Zr6–O12", "group": "OH₂", "length_ang": 2.272, "bond_order": 0.35, "charge": -0.71, "hydrogen_bonds_accepted": 0, "angle_from_the_leaving_atom": 80}, {"atoms": "Zr6–O13", "group": "OH₂", "length_ang": 2.285, "bond_order": 0.33, "charge": -0.71, "hydrogen_bonds_accepted": 0, "angle_from_the_leaving_atom": 84}]}, {"point": "saddle 1", "what": "Between the two ends of its descents, Zr6–F10 forms and H17 moves from F10 to O11.", "unstable_mode_per_cm": "69i", "that_mode_mostly_changes": ["Zr6–F10"], "free_energy_at_25_C_kJ_per_mol": {"ωB97M-V": -36.0, "PBE0-D3(BJ)": -16.9, "r²SCAN-D4": -32.9, "LC-ωPBE-D3(BJ)": -26.3, "ωB97M-V in C-PCM": -71.6}, "energy_without_thermal_terms_by_ωB97M-V_kJ_per_mol": -99.6, "centre": "Zr6", "centre's_charge": 1.86, "centre's_neighbours": [{"atoms": "Zr6–O5", "group": "O(Si), which leaves", "length_ang": 2.028, "bond_order": 0.7, "charge": -0.97, "hydrogen_bonds_accepted": 0}, {"atoms": "Zr6–F7", "group": "F", "length_ang": 1.97, "bond_order": 0.71, "charge": -0.56, "hydrogen_bonds_accepted": 0, "angle_from_the_leaving_atom": 109}, {"atoms": "Zr6–F8", "group": "F", "length_ang": 2.002, "bond_order": 0.64, "charge": -0.6, "hydrogen_bonds_accepted": 0, "angle_from_the_leaving_atom": 151}, {"atoms": "Zr6–F9", "group": "F", "length_ang": 1.969, "bond_order": 0.71, "charge": -0.56, "hydrogen_bonds_accepted": 0, "angle_from_the_leaving_atom": 104}, {"atoms": "Zr6–F10", "group": "FH", "length_ang": 2.922, "bond_order": 0.08, "charge": -0.55, "hydrogen_bonds_accepted": 0, "angle_from_the_leaving_atom": 70}, {"atoms": "Zr6–O12", "group": "OH₂", "length_ang": 2.335, "bond_order": 0.29, "charge": -0.7, "hydrogen_bonds_accepted": 0, "angle_from_the_leaving_atom": 81}, {"atoms": "Zr6–O13", "group": "OH₂", "length_ang": 2.304, "bond_order": 0.32, "charge": -0.71, "hydrogen_bonds_accepted": 0, "angle_from_the_leaving_atom": 79}], "other_changing_bonds": [{"atoms": "F10–H17", "length_ang": 1.003, "bond_order": 0.57}, {"atoms": "O11–H17", "length_ang": 1.445, "bond_order": 0.24}]}, {"point": "intermediate 1", "what": "an intermediate with the bond whole, and a new group other than water on the metal", "molecules": "SiZrH₅O₅F₄⁻ + H₃O⁺ + H₂O", "free_energy_at_25_C_kJ_per_mol": {"ωB97M-V": -75.9, "PBE0-D3(BJ)": -62.2, "r²SCAN-D4": -78.1, "LC-ωPBE-D3(BJ)": -69.1, "ωB97M-V in C-PCM": -107.9}, "energy_without_thermal_terms_by_ωB97M-V_kJ_per_mol": -143.9, "centre": "Zr6", "centre's_charge": 1.87, "centre's_neighbours": [{"atoms": "Zr6–O5", "group": "O(Si), which leaves", "length_ang": 2.047, "bond_order": 0.67, "charge": -0.99, "hydrogen_bonds_accepted": 0}, {"atoms": "Zr6–F7", "group": "F", "length_ang": 2.077, "bond_order": 0.49, "charge": -0.59, "hydrogen_bonds_accepted": 1, "angle_from_the_leaving_atom": 89}, {"atoms": "Zr6–F8", "group": "F", "length_ang": 2.0, "bond_order": 0.65, "charge": -0.59, "hydrogen_bonds_accepted": 0, "angle_from_the_leaving_atom": 161}, {"atoms": "Zr6–F9", "group": "F", "length_ang": 2.006, "bond_order": 0.63, "charge": -0.56, "hydrogen_bonds_accepted": 1, "angle_from_the_leaving_atom": 96}, {"atoms": "Zr6–F10", "group": "F", "length_ang": 1.994, "bond_order": 0.67, "charge": -0.59, "hydrogen_bonds_accepted": 0, "angle_from_the_leaving_atom": 93}, {"atoms": "Zr6–O11", "group": "OH₂", "length_ang": 2.285, "bond_order": 0.33, "charge": -0.71, "hydrogen_bonds_accepted": 0, "angle_from_the_leaving_atom": 80}]}, {"point": "saddle 2", "what": "Between the two ends of its descents, H17 moves from O11 to O5.", "unstable_mode_per_cm": "537i", "that_mode_mostly_changes": ["O11–H17", "O5–H17"], "free_energy_at_25_C_kJ_per_mol": {"ωB97M-V": -75.5, "PBE0-D3(BJ)": -62.9, "r²SCAN-D4": -80.4, "LC-ωPBE-D3(BJ)": -71.5, "ωB97M-V in C-PCM": -106.3}, "energy_without_thermal_terms_by_ωB97M-V_kJ_per_mol": -132.3, "centre": "Zr6", "centre's_charge": 1.91, "centre's_neighbours": [{"atoms": "Zr6–O5", "group": "OH(Si), which leaves", "length_ang": 2.217, "bond_order": 0.39, "charge": -0.93, "hydrogen_bonds_accepted": 0}, {"atoms": "Zr6–F7", "group": "F", "length_ang": 1.971, "bond_order": 0.72, "charge": -0.56, "hydrogen_bonds_accepted": 0, "angle_from_the_leaving_atom": 170}, {"atoms": "Zr6–F8", "group": "F", "length_ang": 2.013, "bond_order": 0.61, "charge": -0.57, "hydrogen_bonds_accepted": 1, "angle_from_the_leaving_atom": 89}, {"atoms": "Zr6–F9", "group": "F", "length_ang": 1.964, "bond_order": 0.73, "charge": -0.55, "hydrogen_bonds_accepted": 0, "angle_from_the_leaving_atom": 91}, {"atoms": "Zr6–F10", "group": "F", "length_ang": 2.007, "bond_order": 0.62, "charge": -0.58, "hydrogen_bonds_accepted": 1, "angle_from_the_leaving_atom": 82}, {"atoms": "Zr6–O12", "group": "OH₂", "length_ang": 2.298, "bond_order": 0.32, "charge": -0.72, "hydrogen_bonds_accepted": 0, "angle_from_the_leaving_atom": 82}], "other_changing_bonds": [{"atoms": "O5–H17", "length_ang": 1.197, "bond_order": 0.42}, {"atoms": "O11–H17", "length_ang": 1.219, "bond_order": 0.41}]}, {"point": "intermediate 2", "what": "an intermediate with the bond whole, and a new group other than water on the metal", "molecules": "SiZrH₆O₅F₄ + 2 H₂O", "free_energy_at_25_C_kJ_per_mol": {"ωB97M-V": -79.8, "PBE0-D3(BJ)": -63.0, "r²SCAN-D4": -78.4, "LC-ωPBE-D3(BJ)": -71.5, "ωB97M-V in C-PCM": -108.1}, "energy_without_thermal_terms_by_ωB97M-V_kJ_per_mol": -148.0, "centre": "Zr6", "centre's_charge": 1.92, "centre's_neighbours": [{"atoms": "Zr6–O5", "group": "OH(Si), which leaves", "length_ang": 2.297, "bond_order": 0.32, "charge": -0.86, "hydrogen_bonds_accepted": 0}, {"atoms": "Zr6–F7", "group": "F", "length_ang": 1.965, "bond_order": 0.73, "charge": -0.55, "hydrogen_bonds_accepted": 0, "angle_from_the_leaving_atom": 91}, {"atoms": "Zr6–F8", "group": "F", "length_ang": 1.997, "bond_order": 0.64, "charge": -0.58, "hydrogen_bonds_accepted": 1, "angle_from_the_leaving_atom": 83}, {"atoms": "Zr6–F9", "group": "F", "length_ang": 2.012, "bond_order": 0.6, "charge": -0.58, "hydrogen_bonds_accepted": 1, "angle_from_the_leaving_atom": 81}, {"atoms": "Zr6–F10", "group": "F", "length_ang": 1.959, "bond_order": 0.75, "charge": -0.54, "hydrogen_bonds_accepted": 0, "angle_from_the_leaving_atom": 170}, {"atoms": "Zr6–O13", "group": "OH₂", "length_ang": 2.264, "bond_order": 0.34, "charge": -0.72, "hydrogen_bonds_accepted": 0, "angle_from_the_leaving_atom": 83}]}, {"point": "saddle 3", "what": "Between the two ends of its descents, Zr6–O5 breaks.", "unstable_mode_per_cm": "85i", "that_mode_mostly_changes": ["O5–Zr6"], "free_energy_at_25_C_kJ_per_mol": {"ωB97M-V": -58.7, "PBE0-D3(BJ)": -37.6, "r²SCAN-D4": -57.4, "LC-ωPBE-D3(BJ)": -48.1, "ωB97M-V in C-PCM": -91.0}, "energy_without_thermal_terms_by_ωB97M-V_kJ_per_mol": -129.8, "centre": "Zr6", "centre's_charge": 1.91, "centre's_neighbours": [{"atoms": "Zr6–O5", "group": "OH(Si), which leaves", "length_ang": 2.944, "bond_order": 0.09, "charge": -0.9, "hydrogen_bonds_accepted": 0}, {"atoms": "Zr6–F7", "group": "F", "length_ang": 1.997, "bond_order": 0.64, "charge": -0.57, "hydrogen_bonds_accepted": 1, "angle_from_the_leaving_atom": 78}, {"atoms": "Zr6–F8", "group": "F", "length_ang": 1.977, "bond_order": 0.71, "charge": -0.56, "hydrogen_bonds_accepted": 0, "angle_from_the_leaving_atom": 142}, {"atoms": "Zr6–F9", "group": "F", "length_ang": 2.0, "bond_order": 0.63, "charge": -0.57, "hydrogen_bonds_accepted": 1, "angle_from_the_leaving_atom": 72}, {"atoms": "Zr6–F10", "group": "F", "length_ang": 1.973, "bond_order": 0.72, "charge": -0.56, "hydrogen_bonds_accepted": 0, "angle_from_the_leaving_atom": 135}, {"atoms": "Zr6–O12", "group": "OH₂", "length_ang": 2.305, "bond_order": 0.32, "charge": -0.71, "hydrogen_bonds_accepted": 0, "angle_from_the_leaving_atom": 67}, {"atoms": "Zr6–O13", "group": "OH₂", "length_ang": 2.313, "bond_order": 0.31, "charge": -0.71, "hydrogen_bonds_accepted": 0, "angle_from_the_leaving_atom": 59}]}, {"point": "the products' complex", "molecules": "ZrH₄O₂F₄ + SiH₄O₄ + H₂O", "free_energy_at_25_C_kJ_per_mol": {"ωB97M-V": -89.9, "PBE0-D3(BJ)": -73.6, "r²SCAN-D4": -86.7, "LC-ωPBE-D3(BJ)": -83.9, "ωB97M-V in C-PCM": -119.8}, "energy_without_thermal_terms_by_ωB97M-V_kJ_per_mol": -148.0, "centre": "Zr6", "centre's_charge": 1.91, "centre's_neighbours": [{"atoms": "Zr6–O5", "group": "OH(Si), which leaves", "length_ang": 5.4, "bond_order": 0, "charge": -0.93, "hydrogen_bonds_accepted": 0}, {"atoms": "Zr6–F7", "group": "F", "length_ang": 1.97, "bond_order": 0.72, "charge": -0.56, "hydrogen_bonds_accepted": 0}, {"atoms": "Zr6–F8", "group": "F", "length_ang": 1.981, "bond_order": 0.68, "charge": -0.58, "hydrogen_bonds_accepted": 0}, {"atoms": "Zr6–F9", "group": "F", "length_ang": 2.018, "bond_order": 0.59, "charge": -0.57, "hydrogen_bonds_accepted": 1}, {"atoms": "Zr6–F10", "group": "F", "length_ang": 1.969, "bond_order": 0.72, "charge": -0.56, "hydrogen_bonds_accepted": 0}, {"atoms": "Zr6–O12", "group": "OH₂", "length_ang": 2.268, "bond_order": 0.34, "charge": -0.72, "hydrogen_bonds_accepted": 0}, {"atoms": "Zr6–O13", "group": "OH₂", "length_ang": 2.238, "bond_order": 0.36, "charge": -0.71, "hydrogen_bonds_accepted": 0}], "imaginary_modes_counted_as_real_per_cm": ["27i"]}], "barrier": {"at_25_C_kJ_per_mol": {"ωB97M-V": 31.1, "PBE0-D3(BJ)": 36.7, "r²SCAN-D4": 36.0, "LC-ωPBE-D3(BJ)": 33.7, "ωB97M-V in C-PCM": 24.5}, "range_over_the_methods_kJ_per_mol": 12.2, "that_range_as_percent_of_ωB97M-V's_barrier": 39, "by_ωB97M-V_it_runs": "from the reactants' complex to saddle 1", "its_parts_by_ωB97M-V_kJ_per_mol": {"energy_in_a_vacuum": 90.9, "the_continuum": -62.0, "zero_point_energy": 1.1, "thermal_enthalpy": -0.1, "minus_T_times_entropy": 1.0}, "the_same_rise_by_the_structures'_B3LYP-D4_kJ_per_mol": 34.6}, "rates": [{"celsius": 25, "barrier_by_ωB97M-V_kJ_per_mol": 31.1, "log10_of_the_rate_per_second_with_1_mol_per_L_of_etchant": {"ωB97M-V": 7.4, "PBE0-D3(BJ)": 6.4, "r²SCAN-D4": 6.5, "LC-ωPBE-D3(BJ)": 6.9, "ωB97M-V in C-PCM": 8.5}}, {"celsius": 80, "barrier_by_ωB97M-V_kJ_per_mol": 31.0, "log10_of_the_rate_per_second_with_1_mol_per_L_of_etchant": {"ωB97M-V": 8.3, "PBE0-D3(BJ)": 7.5, "r²SCAN-D4": 7.6, "LC-ωPBE-D3(BJ)": 7.9, "ωB97M-V in C-PCM": 9.3}}], "other_minima": [{"point": "intermediate 3", "what": "an intermediate with the bond whole, and a new group other than water on the metal", "molecules": "SiZrH₈O₆F₄ + H₂O", "free_energy_at_25_C_kJ_per_mol": {"ωB97M-V": -44.6, "PBE0-D3(BJ)": -21.3, "r²SCAN-D4": -42.6, "LC-ωPBE-D3(BJ)": -31.2, "ωB97M-V in C-PCM": -76.7}, "energy_without_thermal_terms_by_ωB97M-V_kJ_per_mol": -107.4, "centre": "Zr6", "centre's_charge": 1.84, "centre's_neighbours": [{"atoms": "Zr6–O5", "group": "O(Si), which leaves", "length_ang": 2.03, "bond_order": 0.71, "charge": -0.98, "hydrogen_bonds_accepted": 0}, {"atoms": "Zr6–F7", "group": "F", "length_ang": 1.991, "bond_order": 0.68, "charge": -0.58, "hydrogen_bonds_accepted": 0, "angle_from_the_leaving_atom": 96}, {"atoms": "Zr6–F8", "group": "F", "length_ang": 1.991, "bond_order": 0.68, "charge": -0.58, "hydrogen_bonds_accepted": 0, "angle_from_the_leaving_atom": 101}, {"atoms": "Zr6–F9", "group": "F", "length_ang": 1.997, "bond_order": 0.65, "charge": -0.59, "hydrogen_bonds_accepted": 0, "angle_from_the_leaving_atom": 157}, {"atoms": "Zr6–F10", "group": "FH", "length_ang": 2.404, "bond_order": 0.21, "charge": -0.5, "hydrogen_bonds_accepted": 0, "angle_from_the_leaving_atom": 83}, {"atoms": "Zr6–O12", "group": "OH₂", "length_ang": 2.341, "bond_order": 0.29, "charge": -0.7, "hydrogen_bonds_accepted": 0, "angle_from_the_leaving_atom": 90}, {"atoms": "Zr6–O13", "group": "OH₂", "length_ang": 2.387, "bond_order": 0.27, "charge": -0.72, "hydrogen_bonds_accepted": 0, "angle_from_the_leaving_atom": 80}]}], "ways_into_side_wells": [{"from": "the reactants' complex", "to": "intermediate 3", "point": "saddle 4", "what": "Between the two ends of its descents, Zr6–F10 forms.", "unstable_mode_per_cm": "49i", "that_mode_mostly_changes": ["Zr6–F10"], "free_energy_at_25_C_kJ_per_mol": {"ωB97M-V": -36.1, "PBE0-D3(BJ)": -13.9, "r²SCAN-D4": -31.2, "LC-ωPBE-D3(BJ)": -23.6, "ωB97M-V in C-PCM": -69.0}, "energy_without_thermal_terms_by_ωB97M-V_kJ_per_mol": -99.7, "centre": "Zr6", "centre's_charge": 1.86, "centre's_neighbours": [{"atoms": "Zr6–O5", "group": "O(Si), which leaves", "length_ang": 2.022, "bond_order": 0.71, "charge": -0.98, "hydrogen_bonds_accepted": 0}, {"atoms": "Zr6–F7", "group": "F", "length_ang": 1.976, "bond_order": 0.7, "charge": -0.57, "hydrogen_bonds_accepted": 0, "angle_from_the_leaving_atom": 108}, {"atoms": "Zr6–F8", "group": "F", "length_ang": 2.004, "bond_order": 0.64, "charge": -0.6, "hydrogen_bonds_accepted": 0, "angle_from_the_leaving_atom": 147}, {"atoms": "Zr6–F9", "group": "F", "length_ang": 1.976, "bond_order": 0.7, "charge": -0.57, "hydrogen_bonds_accepted": 0, "angle_from_the_leaving_atom": 109}, {"atoms": "Zr6–F10", "group": "FH", "length_ang": 2.706, "bond_order": 0.12, "charge": -0.52, "hydrogen_bonds_accepted": 0, "angle_from_the_leaving_atom": 71}, {"atoms": "Zr6–O12", "group": "OH₂", "length_ang": 2.336, "bond_order": 0.29, "charge": -0.7, "hydrogen_bonds_accepted": 0, "angle_from_the_leaving_atom": 78}, {"atoms": "Zr6–O13", "group": "OH₂", "length_ang": 2.323, "bond_order": 0.3, "charge": -0.72, "hydrogen_bonds_accepted": 0, "angle_from_the_leaving_atom": 78}]}], "net_reaction": {"about": "That bond's reaction with the neutral reagent, between separate molecules in the continuum with no explicit water, each at 1 mol/L but for water, which is pure. Against eight measured equilibria, ωB97M-V's net reactions are 28 kJ/mol (109%) too favourable for the four in which HF replaces a borate's OH, and 6 (47%) off on average for the rest. Against the NBS tables (Wagman et al., J. Phys. Chem. Ref. Data 11, Suppl. 2, 1982), ωB97M-V in SMD hydrates a lone HF 14 kJ/mol (43%) too weakly, and a water 4 kJ/mol (16%) too strongly, which by itself makes the side with HF too high.", "smiles": "F + O[Si](O)(O)[O][Zr]([F])([F])[F] >> O[Si](O)(O)O + [F][Zr]([F])([F])[F]", "free_energy_at_25_C_kJ_per_mol": {"ωB97M-V": -38.8, "PBE0-D3(BJ)": -36.8, "r²SCAN-D4": -42.7, "LC-ωPBE-D3(BJ)": -39.8, "CCSD(T)": -34.6, "ωB97M-V in C-PCM": -31.5}, "energy_without_thermal_terms_by_ωB97M-V_kJ_per_mol": -25.9}, "starts_in_the_search": 10953, "series": ["MF₃–OSi(OH)₃, in which what changes is the element M", "ZrF₃–OSi(OH)₃ with each etchant"], "structures_ang": {"the separate cluster": ["O -0.455 2.127 -0.465", "Si -0.181 0.593 -0.975", "O -1.455 -0.042 -1.780", "O 1.003 0.496 -2.099", "O 0.182 -0.232 0.372", "Zr 0.445 -1.350 1.939", "F 2.032 -2.439 1.675", "F 0.681 -0.204 3.490", "F -1.121 -2.474 2.174", "H -0.705 2.794 -1.123", "H -2.318 -0.069 -1.340", "H 1.893 0.799 -1.866"], "the reactants' complex": ["O 1.569 -1.438 1.430", "Si 1.409 -1.376 -0.196", "O 2.510 -0.376 -0.918", "O 1.717 -2.873 -0.783", "O -0.014 -0.754 -0.626", "Zr -1.116 0.788 -1.312", "F -1.474 2.668 -1.867", "F -2.744 0.445 -0.189", "F -1.872 -0.052 -2.924", "F -0.157 0.293 2.666", "O -2.312 -0.580 2.238", "O 0.870 1.247 -2.315", "O -0.265 1.882 0.504", "H 1.022 -0.815 1.954", "H 3.454 -0.591 -0.932", "H 1.335 -3.639 -0.329", "H -1.141 -0.135 2.495", "H -2.293 -1.550 2.181", "H -2.557 -0.255 1.336", "H 1.134 2.151 -2.548", "H 1.659 0.784 -1.937", "H -0.557 2.783 0.715", "H -0.175 1.397 1.358"], "saddle 1": ["O 2.970 -0.295 -0.558", "Si 1.386 -0.693 -0.669", "O 1.079 -2.118 0.109", "O 1.071 -0.785 -2.282", "O 0.357 0.349 -0.029", "Zr -1.250 0.859 1.099", "F -1.188 2.793 1.469", "F -2.418 0.577 2.700", "F -2.777 0.546 -0.106", "F -1.130 2.510 -1.309", "O -0.712 1.054 -3.231", "O 0.389 0.832 2.762", "O -1.178 -1.421 1.426", "H -0.077 0.347 -2.957", "H 1.562 -2.930 -0.104", "H 1.723 -1.166 -2.890", "H -0.971 1.906 -2.093", "H -1.521 0.588 -3.497", "H 3.398 -0.305 0.312", "H 0.981 0.063 2.797", "H 0.107 0.990 3.678", "H -1.409 -1.795 2.290", "H -0.390 -1.907 1.084"], "intermediate 1": ["O -0.272 2.571 -2.063", "Si 0.433 1.397 -1.171", "O 1.763 0.783 -1.932", "O 0.823 2.124 0.262", "O -0.465 0.126 -0.819", "Zr -0.621 -1.868 -0.384", "F 0.623 -1.581 1.255", "F -0.170 -3.812 -0.250", "F -2.185 -1.706 0.863", "F -1.796 -2.223 -1.955", "O 1.257 -1.882 -1.685", "O -2.181 0.491 2.484", "O 0.340 0.671 2.385", "H -0.463 2.409 -2.999", "H 2.458 1.352 -2.294", "H 1.261 2.989 0.289", "H -2.537 0.294 3.365", "H 0.554 1.317 1.639", "H 1.674 -1.009 -1.880", "H -0.698 0.661 2.491", "H -2.317 -0.325 1.952", "H 1.966 -2.533 -1.567", "H 0.553 -0.246 2.013"], "saddle 2": ["O -3.142 -0.480 0.019", "Si -1.685 -1.136 -0.309", "O -1.386 -1.223 -1.930", "O -1.750 -2.598 0.403", "O -0.449 -0.213 0.241", "Zr 0.093 1.866 -0.309", "F 0.474 3.618 -1.128", "F 2.034 1.335 -0.281", "F 0.026 2.420 1.574", "F -1.865 1.947 -0.742", "O 0.833 -1.061 2.105", "O 0.145 0.944 -2.413", "O 3.160 0.072 1.814", "H -3.195 0.473 -0.176", "H -2.059 -1.578 -2.532", "H -1.047 -3.245 0.242", "H 0.182 -0.623 1.172", "H 1.762 -0.657 2.061", "H 0.435 -0.764 2.941", "H -0.370 0.101 -2.483", "H 1.010 0.779 -2.822", "H 2.927 0.565 0.996", "H 3.866 -0.542 1.556"], "intermediate 2": ["O -2.864 0.844 -0.662", "Si -1.309 1.225 -0.937", "O -0.718 2.336 0.087", "O -1.161 1.834 -2.441", "O -0.412 -0.181 -0.771", "Zr -0.601 -2.056 0.542", "F -1.390 -3.075 -0.942", "F 1.289 -2.349 -0.033", "F -2.335 -1.161 1.035", "F -0.695 -3.438 1.928", "O 2.168 -0.022 -1.157", "O 1.613 1.414 1.142", "O 0.345 -0.717 2.103", "H -3.003 0.159 0.026", "H 0.140 2.134 0.535", "H -1.576 1.367 -3.182", "H 2.584 0.139 -2.019", "H 0.557 -0.088 -1.046", "H 2.081 1.049 0.359", "H 2.348 -0.953 -0.928", "H 2.267 1.910 1.658", "H -0.176 -0.470 2.885", "H 0.848 0.099 1.817"], "saddle 3": ["O 1.076 -0.058 2.586", "Si 0.102 0.986 1.803", "O 0.282 2.472 2.443", "O -1.495 0.602 1.896", "O 0.426 0.867 0.207", "Zr 0.269 -1.744 -1.145", "F -0.219 -0.498 -2.627", "F -0.991 -3.215 -1.540", "F 0.762 -2.076 0.764", "F 1.562 -2.912 -2.071", "O -0.720 2.078 -1.807", "O -1.740 -1.062 -0.243", "O 2.240 -0.535 -1.080", "H 1.149 -0.932 2.149", "H 1.172 2.834 2.572", "H -1.943 0.502 2.750", "H -0.055 1.428 -0.475", "H -0.696 1.246 -2.323", "H -1.662 2.282 -1.697", "H -1.817 -0.491 0.561", "H -2.409 -1.761 -0.160", "H 2.695 -0.332 -1.913", "H 2.014 0.317 -0.650"], "the products' complex": ["O 1.417 0.706 1.799", "Si -0.050 1.395 1.942", "O -0.203 2.062 3.423", "O -1.131 0.163 1.698", "O -0.329 2.638 0.934", "Zr 0.641 -2.169 -1.326", "F 1.590 -2.011 -3.045", "F -0.922 -3.179 -2.009", "F 1.722 -0.731 -0.413", "F 1.684 -3.709 -0.681", "O 0.198 2.118 -1.690", "O -0.422 -2.194 0.677", "O -0.651 -0.402 -1.793", "H 1.595 0.160 0.999", "H -0.146 1.492 4.204", "H -2.072 0.374 1.595", "H -0.153 2.504 -0.029", "H -0.221 2.716 -2.331", "H 1.150 2.170 -1.876", "H -0.735 -1.338 1.081", "H -1.096 -2.867 0.863", "H -1.512 -0.451 -2.235", "H -0.354 0.552 -1.785"], "intermediate 3": ["O 2.117 1.743 0.328", "Si 0.624 1.736 -0.347", "O 0.591 2.947 -1.451", "O -0.564 2.088 0.749", "O 0.225 0.289 -0.919", "Zr -0.753 -1.486 -0.788", "F 0.865 -2.628 -0.995", "F -0.981 -1.921 -2.717", "F -1.862 -2.919 0.052", "F 0.343 -1.615 1.348", "O 2.605 -0.814 1.466", "O -2.713 -0.469 -1.567", "O -1.912 -0.270 0.909", "H 3.214 -1.348 0.926", "H 1.330 3.030 -2.072", "H 1.327 -1.305 1.407", "H -0.515 2.883 1.299", "H -2.761 -0.242 -2.510", "H 2.397 0.915 0.770", "H 2.961 -0.836 2.371", "H -3.108 0.265 -1.071", "H -1.542 0.638 1.026", "H -1.889 -0.682 1.787"], "saddle 4": ["O 1.766 -0.297 -2.097", "Si 1.359 -0.945 -0.651", "O 2.738 -1.508 0.036", "O 0.363 -2.258 -0.796", "O 0.525 0.094 0.245", "Zr -1.089 0.703 1.299", "F -0.642 2.418 2.173", "F -2.394 0.307 2.767", "F -2.592 1.000 0.053", "F -0.469 2.618 -0.510", "O -0.150 1.629 -2.758", "O 0.250 -0.237 2.968", "O -1.564 -1.546 0.958", "H 1.143 0.374 -2.451", "H 3.528 -0.948 0.009", "H 0.675 -3.079 -1.204", "H -0.352 2.235 -1.415", "H -0.967 1.212 -3.080", "H 0.085 2.292 -3.430", "H 0.087 -0.008 3.897", "H 1.211 -0.197 2.839", "H -1.029 -2.010 0.271", "H -2.481 -1.850 0.880"]}, "run_times": ["search by a learned potential (OrbMol-v2) plus a model of solvation, 6 runs (11 to 23 atoms): 111 to 1,694 s each on 16 vCPUs (AMD EPYC).", "convergence of saddles, with the descents to their ends, by B3LYP-D4 in C-PCM water, in PySCF, 9 runs (23 atoms): 684 to 1,415 s each on 8 vCPUs (AMD EPYC, Intel Xeon).", "relaxation of the lowest candidates by B3LYP-D4 in C-PCM water, in PySCF, 10 runs (12 to 23 atoms): 60 to 736 s each on 8 vCPUs (AMD EPYC, Intel Xeon).", "vibrations by B3LYP-D4 in C-PCM water, in PySCF, 13 runs (12 to 23 atoms): 112 to 1,168 s each on 16 vCPUs (AMD EPYC, Intel Xeon).", "def2-TZVPD single points in PySCF, in four functionals in SMD water, and in ωB97M-V also in C-PCM and a vacuum, 21 runs (2 to 23 atoms): 11 to 1,357 s each on 4 vCPUs (AMD EPYC, Intel Xeon).", "relaxation of the lowest candidates by B3LYP-D4 in C-PCM water, in PySCF, 8 runs (2 to 11 atoms): 12 to 117 s each on 4 vCPUs (AMD EPYC, Intel Xeon).", "vibrations by B3LYP-D4 in C-PCM water, in PySCF, 5 runs (2 to 11 atoms): 7 to 113 s each on 4 vCPUs (AMD EPYC, Intel Xeon).", "search by a learned potential (OrbMol-v2) plus a model of solvation, 3 runs (2 to 9 atoms): 11 to 208 s each on 4 vCPUs (AMD EPYC)."]}